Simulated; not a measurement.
{"formula": "Fe2AlGe", "space_group": "P4/mmm", "property": "optical response and colour of a metal", "method": {"name": "r²SCAN", "program": "dft", "known_error": "In our tests on 21 metals, its reflectance near 633 nm missed the measured one by 4 percentage points in the median, but by 19 to 28 in copper, TiN and AuAl₂, and in an earlier test by 38 in VN."}, "notes": ["The spectrum is that of independent particles, without local fields or spin–orbit coupling. The free electrons' damping isn't calculated, but taken as 0.1 eV. The transitions between bands are smeared by 0.1 eV, and their lifetimes, which would smooth peaks and dips, are left out.", "A reflectance is a flat surface's at normal incidence, and the colour is that of its mirror reflection in daylight. They and ε are means over polarisations. The film is free-standing and has that mean ε, and the sunlight is AM1.5G. The sphere is far smaller than the wavelength, and a value for a range is a mean over photon energy.", "These are the figures of the magnetic order that is given, and can change much with that order. The plasma energy and colour can be far off if the moments are false.", "The lowest plasmon is taken as the first energy at which ε₁ rises through zero with an ε₂ under 2, or under 5 if that zero is sharp. The strongest peak of energy loss can lie far higher. Over 8 eV ε₁ often grazes zero, so the plasmon can be many eV wide, and another zero could have counted. Its energy hasn't been tested against measurement.", "The remaining notes are on the crystal's structure and ground state.", "r²SCAN puts the magnetic metals Cr, Fe and Co too low in energy beside many of their compounds, so one that has been made can seem unstable, most of all where that element is among its competing phases.", "r²SCAN can give a metal moments that are too large, or that the real one lacks, and can choose the wrong order."], "caution": "The crystal's structure or ground state is in some doubt; see the notes after the results.", "structure": {"cell": {"a": 4.04, "c": 3.002}, "sites": [["Fe", "2e", 0, 0.5, 0.5], ["Al", "1a", 0, 0, 0], ["Ge", "1c", 0.5, 0.5, 0]], "relaxed_in": "r²SCAN", "starting_structure": "a calculated one from the Alexandria database"}, "values": {"unscreened_plasma_energy_of_free_electrons_eV": 4.4, "least_unscreened_plasma_energy_over_polarisations_eV": 4.28, "polarisation_of_plasmon_and_onset": "none, as they are those of the mean ε", "lowest_plasmon_eV": 20.3, "interband_onset_eV": null, "reflectance_percent": {"450 nm": 43, "550 nm": 45, "633 nm": 51, "650 nm": 52}, "permittivity_at_633_nm": {"ε1": -0.29, "ε2": 17}, "interband_ε2": {"0.5 eV": 36, "0.75 eV": 28, "1 eV": 20, "1.25 eV": 16, "1.5 eV": 21, "2 eV": 16, "3 eV": 12, "5 eV": 9.9}, "plasmonic_quality_−ε1/ε2_at_633_nm": 0.02, "colour_CIELAB": {"L*": 73, "a*": 4, "b*": 3, "C*": 5}, "sunlight_absorbed_by_an_opaque_piece_percent": 48, "daylight_through_a_10_nm_film_percent": 32, "width_of_hyperbolic_range_eV": 0.0, "absorption_of_a_small_sphere_in_water_um2_per_um3": {"400 to 700 nm": 15, "700 to 1350 nm": 6.2}, "mean_interband_ε2_from_800_to_2500_nm": 23}, "ground_state": {"method": "r²SCAN", "program": "dft", "energy_above_hull_meV_per_atom": 175, "magnetic_order": "antiferromagnetic", "kind_of_order_is_decided_in_this_method": false}, "notes_on_the_results": {"notes": ["The free electrons' plasma energy is 4.40 eV (4.3 across c and 4.6 along c). The mean ε₁ first rises through zero at 1.17 eV, but with an ε₂ of 17 that is too damped to count as a plasmon. The lowest zero that is sharp, or has little loss, is the plasmon at 20.30 eV.", "Up to 8 eV, the mean ε₂ of the transitions between bands has local peaks of 23 at 1.6 eV and 14 at 6.6 eV. It is already over 1 at 0.3 eV, the lowest energy that is looked at, so no onset is given. A clear window, in which it stays under 1 just above the plasmon, is looked for only where the plasmon lies under 5 eV.", "At 633 nm, by axis, ε is 2.3 + 15i across c and −5.4 + 20i along c. Depending on the polarisation, it reflects 47% across c and 59% along c, a contrast of 13 points by the unrounded values.", "The absorption of a small sphere of it in water has no strong, clear peak between 0.5 and 5 eV, but rises to 34 μm² per μm³ by 5 eV. The sphere's plasmon needs ε₁ near −3.5 and a small ε₂.", "From 1.68 eV to 2.34 eV, ε₁ is negative for one polarisation and positive for another, and that is the widest of several such stretches. But to count as hyperbolic it has to be larger in size than ε₂ in both, and no such range is 0.05 eV wide. Within that stretch it comes nearest at 2.16 eV, where ε is 4.7 + 14i across c and −4.3 + 13i along c.", "The remaining notes are on the crystal's structure and ground state.", "The magnetic order is undecided, since a last start reached a state below the one that is given, and no other orders were tried there.", "Relaxed from the opposed order's symmetrised structure and larger moments, the crystal reaches a state with parallel spins that lies 33 meV per Fe below the state that is given."]}, "run_times": {"this_property": ["r²SCAN single point with independent-particle optics (4 atoms, 4,608 k-points, 27 empty bands, spin-polarised): 2.0 min on 16 vCPUs (AMD EPYC)."]}}